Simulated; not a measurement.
{"formula": "MgTiO3", "space_group": "R3c", "property": "core-level shift in X-ray photoemission", "of": {"line": "O 1s", "reference": "IrO₂, in space group 136"}, "method": {"name": "r²SCAN without spin–orbit coupling, with a core electron taken out of one atom in a supercell of 80 atoms, and the valence electrons relaxed (ΔSCF). Our own script subtracts the reference crystal's result", "program": "VASP 6.6.1, with our DFT code and pydefect 0.10.1 for a charged supercell's images", "known_error": "In our tests on 16 lines of oxides with a gap, 11 shifts were 0.4 to 1.5 eV above the measured ones, by 1.1 on average, and the others, which were Ti's and those of the narrow-gap Bi₂O₂Se, were up to 0.8 below them."}, "notes": ["The hole leaves the supercell charged. The screening part includes a correction of +0.47 eV for its periodic images, with the electrons' permittivity of 4.4 to 4.9 that our DFT code gives in r²SCAN.", "Counted from the valence band's top, as the known error's measurements of such crystals are too, a shift tells as much of that top as of the atom's charge. Counted from the Fermi level, as most spectra are, the line would lie higher by up to that top's real distance from the conduction band. The top is r²SCAN's, whose error differs between kinds of state, so a small shift between two crystals with unlike tops may be the functional's.", "A positive shift is a higher binding energy than the reference's. The initial-state part is from the level's depth in the ground state, and the screening part is positive where the hole is screened less well than in the reference. Satellites, vibrations and surfaces are left out.", "The level's depth is from the crystal's own cell, and the screening part from two runs of the supercell with the same settings, with the hole and without. There the hole's atom is a species of its own, and the others may have softer PAW files.", "The reference was calculated at its measured structure.", "The remaining notes are on the crystal's structure and ground state.", "In a wide-gap oxide of Ti, V, Nb, Ta, Mo or W, the gap in r²SCAN is typically 0 to 15% below the measured edge of absorption, by our tests."], "caution": "The crystal's structure or ground state is in some doubt; see the notes after the results.", "structure": {"cell": {"a": 5.069, "c": 13.74}, "sites": [["Mg", "6a", 0, 0, 0], ["Ti", "6a", 0, 0, 0.2141], ["O", "18b", 0.0426, 0.3465, 0.2735]], "relaxed_in": "r²SCAN", "starting_structure": "a calculated one from the Materials Cloud three-dimensional crystals database, as copied in the data set Massive Atomic Diversity"}, "values": {"binding_energy_from_the_valence_band_top_eV": 527.5, "binding_energy_shift_eV": -2.5, "initial_state_part_eV": -4.01, "screening_part_eV": 1.51, "counted_from": "the valence band's top", "reference_counted_from": "the Fermi level"}, "ground_state": {"method": "r²SCAN", "program": "our DFT code", "energy_above_hull_meV_per_atom": 21, "magnetic_order": "none"}, "notes_on_the_results": {"notes": ["The remaining notes are on the crystal's structure and ground state.", "The crystal lies 21 meV per atom above another structure of this formula, a measured one (COD 9003758) in space group R-3."]}, "run_times": {"this_property": ["Our DFT code, r²SCAN DFPT permittivity and Born charges with their ground state (10 atoms, 108 k-points, 108-point k-mesh for the density and further k-points of its own for the field's response): 8 s on 4 vCPUs (AMD EPYC).", "pydefect, image-charge correction: 2 s on 4 vCPUs (AMD EPYC).", "Its runs, timed or not, include those on its reference."]}}